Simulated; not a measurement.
{"formula": "Pr2Be2GeO7", "space_group": "P-42_1m", "property": "large polarons", "method": {"name": "r²SCAN, by Fröhlich's model and Feynman's solution of it, from the band masses, the Born charges and the vibrations at Γ", "program": "our DFT code", "known_error": "In our tests on six simple semiconductors and halides, the electrons' coupling lay within 20% of the value that follows from measurements in five (listed by Devreese, arXiv:cond-mat/0004497) and was half of it in CuCl (whose measured phonon we took from memory), and holes, edges of d or f bands and compounds of Pb, Bi or Po weren't tested; none of those tests used our PAW files with 4f in the core."}, "notes": ["With 4f held in the core, the band edges are those of the other electrons, and the real crystal may have a 4f level between them.", "Masses are in electron masses, at the polar phonons' energy from each band edge, and α is the Fröhlich coupling. The model leaves out short-range forces, which can trap a carrier whatever its α.", "Here k is in the reciprocal vectors of the cell that is given.", "The remaining notes are on the crystal's structure and ground state.", "Pr is calculated as trivalent, with its 4f electrons held in the core, so their moment and levels are left out. Its PAW file is pslibrary's, regenerated with an added f projector that was set by agreement with VASP.", "Pr's filled 4f level can really lie above the anions' bands, and narrow the gap greatly.", "The gap in r²SCAN is usually too narrow, unless a real 4f level lies inside it."], "values": {"electron_frohlich_coupling": 1.96, "electron_polaron_binding_meV": 138, "electron_polaron_mass_m_e": 0.77, "hole_frohlich_coupling": 5.39, "hole_polaron_binding_meV": 401, "hole_polaron_mass_m_e": 20, "mean_longitudinal_polar_phonon_meV": 69}, "structure": {"cell": {"a": 7.627, "c": 4.925}, "sites": [["Pr", "4e", 0.1597, 0.6597, 0.4956], ["Be", "4e", 0.367, 0.867, 0.0392], ["Ge", "2a", 0, 0, 0], ["O", "2c", 0, 0.5, 0.8324], ["O", "4e", 0.3583, 0.8583, 0.7196], ["O", "8f", 0.0769, 0.1732, 0.7987]], "relaxed_in": "r²SCAN", "starting_structure": "a measured one from the Crystallography Open Database"}, "ground_state": {"method": "r²SCAN", "program": "our DFT code", "energy_above_hull_meV_per_atom": 0, "magnetic_order_without_4f_moments": "none"}, "notes_on_the_results": {"notes": ["ε∞ is 3.63 and ε₀ is 11.0, and 1/ε∞ − 1/ε₀, as a mean over directions, is 0.184. The longitudinal polar modes that screen most lie between 38 and 121 meV. One mean stands for them only roughly.", "Electrons, at Γ: the conductivity mass is 0.53, and α uses ⟨√m⟩² = 0.53. Summed over the polar modes, α is 1.96, and with a mean phonon of 69 meV the length √(ħ/2mω) is 10.2 Å. The polaron is bound by 138 meV, and its mass is 0.77.", "Holes, at Γ: the conductivity mass is 3.9, and α uses ⟨√m⟩² = 4.1. Summed over the polar modes, α is 5.39, and with a mean phonon of 69 meV the length √(ħ/2mω) is 3.7 Å. The polaron is bound by 401 meV, and its mass is 20. So heavy a carrier, with so short a length, may really be a small polaron, which this model doesn't describe. Another valley at a point near k = (0.37, 0.35, 0.5), 0.08 eV further from the gap, is left out."]}, "run_times": {"this_property": ["Our DFT code, r²SCAN DFPT Γ-point phonons, permittivity and Born charges with their ground state (24 atoms, 45 k-points, 96-point k-mesh for the field's response in a reduced basis): 6.4 min on 16 vCPUs (AMD EPYC).", "Our DFT code, r²SCAN single point with band energies (24 atoms, 45 k-points, bands at 49 k-points): 10 s on 16 vCPUs (AMD EPYC).", "Our DFT code, r²SCAN single point with band energies, 3 runs (24 atoms, 45 k-points): from 17 s to 19 s (both of those: bands at 10 k-points) on 4 vCPUs, summing to 55 s.", "Together these used 1.8 vCPU-hours."]}}